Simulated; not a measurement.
{"formula": "DyAgSe2", "space_group": "I4_1md", "property": "spontaneous polarisation and its reversal", "method": {"name": "r²SCAN, by the Berry phase along a path from a relaxed non-polar structure, at 0 K", "program": "Our DFT code, with our own scripts for that structure, the path, the branch and the barrier", "known_error": "In our tests on 22 ferroelectric phases, the polarisation at 0 K was typically 28% from the one measured at finite temperature and usually too high, by half or more in all five with barriers under 5 meV per atom. At worst it was 6.6 times the measured one in SrBi₂Ta₂O₉ and 3.5 times in Sn₂P₂S₆, or 1.9 and 2.3 times other published values, which we took up only after seeing those misses. No measurement tests the barrier or the field."}, "notes": ["The polarisation is the change from the reference, a non-polar structure halfway to the reversed crystal, on the one branch that the Berry phase follows over 6 points of a path from there to the crystal, which are interpolated and not relaxed. It is the charge that this route carries, and one that moves other atoms, or turns whole molecules, can give another size or the opposite sign.", "The reference was relaxed with its symmetry held, and is given with its own axes, origin and order of sites.", "The shifts of the crystal's sites run from the reference to the crystal, and are measured from the mean of the Se atoms.", "The reference is the top of the path. Another route could be easier.", "The ideal field comes from the path's steepest slope of the energy against the polarisation, with the whole crystal turning over at once. Real crystals switch at far lower fields, by moving the walls between domains, if they don't break down first.", "References were sought only in the crystal's primitive cell. An antipolar order that needs a larger cell wasn't tried, and could lie far lower, even below the crystal.", "The tests that give the known error had no compound of Dy.", "The remaining notes are on the crystal's structure and ground state.", "A real form can lie above another if it is made at high pressure or temperature. DFT can also misrank two forms, as r²SCAN puts rutile above anatase, and hcp Co above bcc.", "Dy is calculated as trivalent, with its 4f electrons held in the core, so their moment and levels are left out. Its PAW file is pslibrary's, regenerated with an added f projector that was set by agreement with VASP.", "r²SCAN puts Cu's and Ag's filled d levels too high, so such a compound's gap is typically 0.6 to 1.1 eV too narrow, and can close."], "structure": {"cell": {"a": 5.655, "c": 12.314}, "sites": [["Ag", "4a", 0, 0, 0], ["Dy", "4a", 0, 0, 0.4644], ["Se", "4a", 0, 0, 0.2303], ["Se", "4a", 0, 0, 0.6951]], "relaxed_in": "r²SCAN", "starting_structure": "a calculated one from the Materials Project"}, "values": {"spontaneous_polarisation_μC_per_cm2": 10.5, "switching_barrier_upper_bound_meV_per_atom": 2.8, "polar_well_depth_upper_bound_meV_per_atom": 2.8, "ideal_switching_field_upper_bound_MV_per_cm": 2.7, "its_components_along_the_axes_μC_per_cm2": {"c": 10.5}, "quanta_between_branches_μC_per_cm2": {"c": 100}, "shifts_along_the_polarisation_Å": {"Ag": 0.46, "Dy": 0.02, "Se1": 0.05, "Se2": -0.05}, "reference_band_gap_eV": 0.9, "reference_energy_above_the_crystal_meV_per_atom": 2.8, "reference_structure": {"space_group": "I4_1/amd", "origin_choice": 2, "cell": {"a": 5.682, "c": 12.084}, "sites": [["Ag", "4a", 0, 0.75, 0.125], ["Dy", "4b", 0, 0.25, 0.375], ["Se", "8e", 0, 0.25, 0.1387]]}}, "ground_state": {"method": "r²SCAN", "program": "our DFT code", "energy_above_hull_meV_per_atom": 37, "magnetic_order_without_4f_moments": "none"}, "notes_on_the_results": {"notes": ["The path has a gap at every point that was calculated.", "The remaining notes are on the crystal's structure and ground state.", "The crystal lies 37 meV per atom above another structure of this formula, one built by analogy with a form of DyAgTe₂, in space group P-42_1m."]}, "run_times": {"this_property": ["Our DFT code, r²SCAN relaxation (8 atoms, 75 k-points, 5 steps): 20 s on 4 vCPUs (Intel Xeon).", "Our DFT code, r²SCAN single point (8 atoms, 200 k-points): 15 s on 4 vCPUs (Intel Xeon).", "Our DFT code, r²SCAN single point with band energies, 2 runs (8 atoms, 147 k-points): 15 s (bands at 7 k-points) and 24 s (bands at 71 k-points) on 4 vCPUs (Intel Xeon).", "Our DFT code, r²SCAN single point with Berry-phase polarisation, 6 runs (8 atoms, 7×7×7 k-mesh): 32 to 42 s each on 4 vCPUs (Intel Xeon), summing to 4.0 min.", "Together these used 21 vCPU-minutes."]}}